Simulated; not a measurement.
{"formula": "C10H18CuN6S2", "space_group": "P-1", "property": "electric field gradients and quadrupole couplings", "method": {"name": "r²SCAN+rVV10", "program": "dft", "known_error": "In our tests on 74 crystals, none a known magnet or with a U, 83 quadrupole couplings lay typically 10% from the measured ones, but small ones can be far off, and in four salts with nearly degenerate d orbitals Fe's Mössbauer splittings were mostly 1.6 to 3 times too large."}, "notes": ["The gradients are for atoms at rest. Vzz is the tensor's principal value of largest size. A coupling is the size of eQVzz/h, for the isotope's tabulated quadrupole moment Q (Stone, IAEA, INDC(NDS)-0833, 2021). A site's number counts its element's sites in the structure's order.", "The gradients are those of the magnetic state, whose order, uneven filling of the orbitals or slight distortion can give a site a gradient or an asymmetry that the structure's symmetry forbids. Where it makes a site's atoms differ, the largest is given. An NQR line leaves out the hyperfine field of that order, which would split it.", "Our tests had no ²H, and no ¹⁴N in a molecule. Where water or a CH₃, NH₃ or NH₄ group turns, a measured coupling is an average, and can be far smaller.", "The remaining notes are on the crystal's structure and ground state.", "Without a U, the gap in r²SCAN+rVV10 of a compound with moments on an open d shell can be several times too narrow.", "r²SCAN+rVV10 can choose the wrong magnetic order, or give one to a crystal that really has none."], "caution": "The crystal's structure or ground state is in some doubt; see the notes after the results.", "structure": {"cell": {"a": 7.214, "b": 8.339, "c": 11.681, "alpha": 103.61, "beta": 98.27, "gamma": 88.81}, "sites": [["Cu", "2i", 0.2179, 0.4231, 0.1152], ["C", "2i", -0.0034, 0.9971, 0.7307], ["C", "2i", 0.1143, 0.216, 0.6476], ["C", "2i", 0.1332, 0.2583, 0.8602], ["C", "2i", 0.2657, 0.549, 0.5644], ["C", "2i", 0.3071, 0.5938, 0.3688], ["C", "2i", 0.3069, 0.6497, 0.9923], ["C", "2i", 0.318, 0.7355, 0.8956], ["C", "2i", 0.3542, 0.7319, 0.118], ["C", "2i", 0.3966, 0.8113, 0.5446], ["C", "2i", 0.4365, 0.901, 0.1553], ["N", "2i", 0.0838, 0.1581, 0.7517], ["N", "2i", 0.1997, 0.4063, 0.8618], ["N", "2i", 0.2507, 0.4969, 0.9727], ["N", "2i", 0.3183, 0.6448, 0.1916], ["N", "2i", 0.3327, 0.6433, 0.4886], ["N", "2i", 0.3511, 0.7031, 0.3103], ["H", "2i", 0.0153, 0.0336, 0.1851], ["H", "2i", 0.0484, 0.128, 0.5685], ["H", "2i", 0.053, 0.3373, 0.6508], ["H", "2i", 0.0804, 0.9027, 0.6802], ["H", "2i", 0.1435, 0.0033, 0.3201], ["H", "2i", 0.1277, 0.5909, 0.5875], ["H", "2i", 0.255, 0.4195, 0.5185], ["H", "2i", 0.2644, 0.2264, 0.6442], ["H", "2i", 0.2125, 0.683, 0.82], ["H", "2i", 0.295, 0.8673, 0.9263], ["H", "2i", 0.2931, 0.9014, 0.5226], ["H", "2i", 0.3338, 0.992, 0.1338], ["H", "2i", 0.3647, 0.563, 0.646], ["H", "2i", 0.4215, 0.8233, 0.6403], ["H", "2i", 0.4462, 0.0906, 0.8928], ["H", "2i", 0.456, 0.7193, 0.8653], ["H", "2i", 0.4838, 0.9312, 0.2506], ["H", "2i", 0.4732, 0.1621, 0.4851], ["S", "2i", 0.1112, 0.1879, 0.9883], ["S", "2i", 0.2216, 0.3924, 0.3005]], "relaxed_in": "r²SCAN+rVV10", "starting_structure": "a measured one from the Crystallography Open Database"}, "values": {"sites": {"Cu": {"Vzz_1e21_V_per_m2": -1.97, "asymmetry": 0.26, "Vzz_axis": "at 48° to its shortest bond (to N)", "isotope": "63Cu", "quadrupole_coupling_size_MHz": 10.5, "highest_NQR_line_MHz": 5.29}, "C1": {"Vzz_1e21_V_per_m2": 3.21, "asymmetry": 0.23}, "C2": {"Vzz_1e21_V_per_m2": 3.18, "asymmetry": 0.13}, "C3": {"Vzz_1e21_V_per_m2": 1.75, "asymmetry": 0.6}, "C4": {"Vzz_1e21_V_per_m2": 3.34, "asymmetry": 0.16}, "C5": {"Vzz_1e21_V_per_m2": 1.72, "asymmetry": 0.63}, "C6": {"Vzz_1e21_V_per_m2": 2.06, "asymmetry": 0.67}, "C7": {"Vzz_1e21_V_per_m2": 0.98, "asymmetry": 0.8}, "C8": {"Vzz_1e21_V_per_m2": 2.09, "asymmetry": 0.69}, "C9": {"Vzz_1e21_V_per_m2": 3.05, "asymmetry": 0.16}, "C10": {"Vzz_1e21_V_per_m2": 0.94, "asymmetry": 0.54}, "N1": {"Vzz_1e21_V_per_m2": -9.32, "asymmetry": 0.04, "isotope": "14N", "quadrupole_coupling_size_MHz": 4.6, "highest_NQR_line_MHz": 3.49}, "N2": {"Vzz_1e21_V_per_m2": 7.92, "asymmetry": 0.65, "isotope": "14N", "quadrupole_coupling_size_MHz": 3.92, "highest_NQR_line_MHz": 3.57}, "N3": {"Vzz_1e21_V_per_m2": -5.61, "asymmetry": 0.73, "isotope": "14N", "quadrupole_coupling_size_MHz": 2.77, "highest_NQR_line_MHz": 2.59}, "N4": {"Vzz_1e21_V_per_m2": -5.73, "asymmetry": 0.74, "isotope": "14N", "quadrupole_coupling_size_MHz": 2.83, "highest_NQR_line_MHz": 2.65}, "N5": {"Vzz_1e21_V_per_m2": -9.29, "asymmetry": 0.06, "isotope": "14N", "quadrupole_coupling_size_MHz": 4.59, "highest_NQR_line_MHz": 3.51}, "N6": {"Vzz_1e21_V_per_m2": 8.03, "asymmetry": 0.56, "isotope": "14N", "quadrupole_coupling_size_MHz": 3.97, "highest_NQR_line_MHz": 3.53}, "H1": {"Vzz_1e21_V_per_m2": 2.73, "asymmetry": 0.07, "isotope": "2H", "quadrupole_coupling_size_MHz": 0.189, "highest_NQR_line_MHz": 0.145}, "H2": {"Vzz_1e21_V_per_m2": 2.82, "asymmetry": 0.08, "isotope": "2H", "quadrupole_coupling_size_MHz": 0.195, "highest_NQR_line_MHz": 0.15}, "H3": {"Vzz_1e21_V_per_m2": 2.71, "asymmetry": 0.07, "isotope": "2H", "quadrupole_coupling_size_MHz": 0.187, "highest_NQR_line_MHz": 0.144}, "H4": {"Vzz_1e21_V_per_m2": 2.74, "asymmetry": 0.07, "isotope": "2H", "quadrupole_coupling_size_MHz": 0.19, "highest_NQR_line_MHz": 0.145}, "H5": {"Vzz_1e21_V_per_m2": 2.68, "asymmetry": 0.06, "isotope": "2H", "quadrupole_coupling_size_MHz": 0.186, "highest_NQR_line_MHz": 0.142}, "H6": {"Vzz_1e21_V_per_m2": 2.62, "asymmetry": 0.07, "isotope": "2H", "quadrupole_coupling_size_MHz": 0.181, "highest_NQR_line_MHz": 0.139}, "H7": {"Vzz_1e21_V_per_m2": 2.78, "asymmetry": 0.08, "isotope": "2H", "quadrupole_coupling_size_MHz": 0.192, "highest_NQR_line_MHz": 0.148}, "H8": {"Vzz_1e21_V_per_m2": 2.64, "asymmetry": 0.08, "isotope": "2H", "quadrupole_coupling_size_MHz": 0.183, "highest_NQR_line_MHz": 0.141}, "H9": {"Vzz_1e21_V_per_m2": 2.77, "asymmetry": 0.03, "isotope": "2H", "quadrupole_coupling_size_MHz": 0.191, "highest_NQR_line_MHz": 0.145}, "H10": {"Vzz_1e21_V_per_m2": 2.75, "asymmetry": 0.04, "isotope": "2H", "quadrupole_coupling_size_MHz": 0.19, "highest_NQR_line_MHz": 0.145}, "H11": {"Vzz_1e21_V_per_m2": 2.74, "asymmetry": 0.07, "isotope": "2H", "quadrupole_coupling_size_MHz": 0.189, "highest_NQR_line_MHz": 0.145}, "H12": {"Vzz_1e21_V_per_m2": 2.73, "asymmetry": 0.02, "isotope": "2H", "quadrupole_coupling_size_MHz": 0.189, "highest_NQR_line_MHz": 0.142}, "H13": {"Vzz_1e21_V_per_m2": 2.72, "asymmetry": 0.06, "isotope": "2H", "quadrupole_coupling_size_MHz": 0.188, "highest_NQR_line_MHz": 0.144}, "H14": {"Vzz_1e21_V_per_m2": 2.78, "asymmetry": 0.09, "isotope": "2H", "quadrupole_coupling_size_MHz": 0.192, "highest_NQR_line_MHz": 0.148}, "H15": {"Vzz_1e21_V_per_m2": 2.71, "asymmetry": 0.03, "isotope": "2H", "quadrupole_coupling_size_MHz": 0.188, "highest_NQR_line_MHz": 0.142}, "H16": {"Vzz_1e21_V_per_m2": 2.7, "asymmetry": 0.04, "isotope": "2H", "quadrupole_coupling_size_MHz": 0.187, "highest_NQR_line_MHz": 0.142}, "H17": {"Vzz_1e21_V_per_m2": 2.85, "asymmetry": 0.03, "isotope": "2H", "quadrupole_coupling_size_MHz": 0.197, "highest_NQR_line_MHz": 0.149}, "H18": {"Vzz_1e21_V_per_m2": 2.79, "asymmetry": 0.08, "isotope": "2H", "quadrupole_coupling_size_MHz": 0.192, "highest_NQR_line_MHz": 0.148}, "S1": {"Vzz_1e21_V_per_m2": 19.9, "asymmetry": 0.21, "isotope": "33S", "quadrupole_coupling_size_MHz": 33.4, "highest_NQR_line_MHz": 16.8}, "S2": {"Vzz_1e21_V_per_m2": 20.1, "asymmetry": 0.21, "isotope": "33S", "quadrupole_coupling_size_MHz": 33.7, "highest_NQR_line_MHz": 17.0}}}, "ground_state": {"method": "r²SCAN+rVV10", "program": "dft", "energy_above_hull_meV_per_atom": 211, "magnetic_order": "ferromagnetic", "kind_of_order_is_decided_in_this_method": false}, "notes_on_the_results": {"notes": ["By Löwdin's projections, Cu's d orbitals hold 9.45 electrons, and dxy + dx²−y² − (dxz + dyz)/2 − dz² is +0.20, with z along the axis of Vzz. These counts move charge from anions to cations, so they compare only between sites with like neighbours, and to about 0.03 electron. A positive imbalance makes Vzz more positive, but uneven p orbitals, which aren't counted, often outweigh it.", "The remaining notes are on the crystal's structure and ground state.", "Its volume ends 6% smaller than in the measured structure from which it began. The calculation leaves out thermal and zero-point expansion.", "The magnetic order is undecided, since the lowest states are too close to rank with confidence."]}, "run_times": {"this_property": ["r²SCAN+rVV10 single point with electric field gradients (74 atoms, 72 k-points, spin-polarised): 61 s on 16 vCPUs (AMD EPYC).", "r²SCAN+rVV10 single point (74 atoms, 72 k-points, spin-polarised): 4.2 min on 16 vCPUs (Intel Xeon).", "Together these used 83 vCPU-minutes."]}}